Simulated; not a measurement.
{"formula": "K2Pt(CN)4Cl2", "space_group": "P2_1/c", "property": "elastic stiffness", "method": {"name": "r²SCAN, from the stresses under strains of about 1% with the atoms relaxed, at 0 K", "program": "dft", "known_error": "In our tests of r²SCAN on semiconductors and insulators without moments, the bulk modulus was typically 6% from the measured one (167 crystals), and the shear modulus 4%, mostly too high (57)."}, "notes": ["The constants are the independent ones, in Voigt's notation, with x along a and y in the plane of a and b.", "The first three moduli are a polycrystal's, as Hill's means of Reuss's and Voigt's bounds, and they give the sound speeds and the Debye temperature. The hydrostatic bulk modulus is a single crystal's, in the limit of zero pressure. The minimum conductivity is Cahill's estimate of what vibrations alone would carry in the same solid fully disordered, at high temperature, and isn't the crystal's.", "An elastically stable crystal can still have unstable vibrations.", "The values leave out spin–orbit coupling.", "The remaining notes are on the crystal's structure and ground state.", "In our tests on compounds of Rh, Ir, Pd, Pt or Au with oxygen or a halogen, the gap in r²SCAN was typically 30 to 50% narrower than HSE06's, which may itself be too wide."], "structure": {"cell": {"a": 7.131, "b": 8.98, "c": 8.534, "beta": 106.37}, "sites": [["K", "4e", 0.4838, 0.2271, 0.3742], ["Pt", "2a", 0, 0, 0], ["C", "4e", 0.1945, 0.5517, 0.7127], ["C", "4e", 0.2057, 0.5399, 0.3864], ["N", "4e", 0.315, 0.5787, 0.832], ["N", "4e", 0.3317, 0.5614, 0.3283], ["Cl", "4e", 0.1087, 0.2493, 0.037]], "relaxed_in": "r²SCAN", "starting_structure": "a measured one from the Crystallography Open Database"}, "values": {"bulk_modulus_GPa": 14.2, "shear_modulus_GPa": 7.4, "young_modulus_GPa": 19.0, "poisson_ratio": 0.28, "elastically_stable": true, "elastic_constants_GPa": {"C11": 31.1, "C12": 10.5, "C13": 14.5, "C22": 17.7, "C23": 6.6, "C33": 26.9, "C44": 6.1, "C55": 10.9, "C66": 8.8, "C15": -3.0, "C25": 1.8, "C35": 5.0, "C46": -0.1}, "density_g_per_cm3": 2.84, "hydrostatic_bulk_modulus_GPa": 13.0, "bulk_modulus_bounds_GPa": [13.0, 15.4], "shear_modulus_bounds_GPa": [6.8, 8.1], "universal_anisotropy_index": 1.2, "bulk_over_shear_modulus": 1.91, "young_moduli_along_x_y_z_GPa": [16.7, 13.4, 16.3], "linear_compressibilities_along_x_y_z_per_TPa": [0.48, 47.5, 29.2], "longitudinal_sound_speed_km_per_s": 2.91, "transverse_sound_speed_km_per_s": 1.62, "mean_sound_speed_km_per_s": 1.8, "debye_temperature_K": 197, "minimum_lattice_thermal_conductivity_W_per_m_K": 0.46}, "ground_state": {"method": "r²SCAN", "program": "dft", "energy_above_hull_meV_per_atom": 360, "magnetic_order": "none"}, "run_times": {"this_property": ["r²SCAN relaxation in a fixed cell for the elastic constants, 9 runs (26 atoms, 36 k-points): from 12 s to 83 s (both of those: 5 steps) on 16 vCPUs, summing to 4.5 min."]}}